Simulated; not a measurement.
{"formula": "Y3Ni4Sn4", "space_group": "Immm", "property": "optical response and colour of a metal", "method": {"name": "r²SCAN", "program": "dft", "known_error": "In our tests on 21 metals, its reflectance near 633 nm missed the measured one by 4 percentage points in the median, but by 19 to 28 in copper, TiN and AuAl₂, and in an earlier test by 38 in VN."}, "notes": ["The spectrum is that of independent particles, without local fields or spin–orbit coupling. The free electrons' damping isn't calculated, but taken as 0.1 eV. The transitions between bands are smeared by 0.1 eV, and their lifetimes, which would smooth peaks and dips, are left out.", "A reflectance is a flat surface's at normal incidence, and the colour is that of its mirror reflection in daylight. They and ε are means over polarisations. The film is free-standing and has that mean ε, and the sunlight is AM1.5G. The sphere is far smaller than the wavelength, and a value for a range is a mean over photon energy. The dip is the lowest clear local minimum from 390 to 750 nm, and its place is only rough.", "The lowest plasmon is taken as the first energy at which ε₁ rises through zero with an ε₂ under 2, or under 5 if that zero is sharp. The strongest peak of energy loss can lie far higher. Over 8 eV ε₁ often grazes zero, so the plasmon can be many eV wide, and another zero could have counted. Its energy hasn't been tested against measurement."], "structure": {"cell": {"a": 4.066, "b": 4.427, "c": 25.169}, "sites": [["Y", "2a", 0, 0, 0], ["Y", "4j", 0.5, 0, 0.3458], ["Ni", "4i", 0, 0, 0.2538], ["Ni", "4j", 0.5, 0, 0.0974], ["Sn", "4i", 0, 0, 0.4438], ["Sn", "4j", 0.5, 0, 0.1961]], "relaxed_in": "r²SCAN", "starting_structure": "a guess, made by putting other elements into a known structure and scaling its cell"}, "values": {"unscreened_plasma_energy_of_free_electrons_eV": 3.8, "least_unscreened_plasma_energy_over_polarisations_eV": 2.76, "polarisation_of_plasmon_and_onset": "along a", "lowest_plasmon_eV": 14.29, "interband_onset_eV": null, "reflectance_percent": {"450 nm": 37, "550 nm": 39, "633 nm": 52, "650 nm": 52}, "permittivity_at_633_nm": {"ε1": -3.2, "ε2": 11}, "dip_in_reflectance": {"wavelength_nm": 500, "reflectance_percent": 35}, "interband_ε2": {"0.5 eV": 73, "0.75 eV": 47, "1 eV": 24, "1.25 eV": 16, "1.5 eV": 14, "2 eV": 11, "3 eV": 11, "5 eV": 9.1}, "plasmonic_quality_−ε1/ε2_at_633_nm": 0.28, "colour_CIELAB": {"L*": 70, "a*": 10, "b*": 6, "C*": 12}, "sunlight_absorbed_by_an_opaque_piece_percent": 45, "daylight_through_a_10_nm_film_percent": 45, "width_of_hyperbolic_range_eV": 0.0, "absorption_of_a_small_sphere_in_water_um2_per_um3": {"400 to 700 nm": 21, "700 to 1350 nm": 8.0}, "mean_interband_ε2_from_800_to_2500_nm": 32}, "ground_state": {"method": "r²SCAN", "program": "dft", "energy_above_hull_meV_per_atom": 93, "magnetic_order": "none"}, "notes_on_the_results": {"notes": ["The free electrons' plasma energy is 3.80 eV (4.7 along a, 3.7 along b and 2.8 along c). The plasmon is given for light polarised along a, where the crystal conducts best. That polarisation's ε₁ first rises through zero at 2.54 eV, but with an ε₂ of 8.7 that is too damped to count as a plasmon. The lowest zero that is sharp, or has little loss, is the plasmon at 14.29 eV.", "Up to 8 eV, the mean ε₂ of the transitions between bands has a local peak of 11 at 3.2 eV. For light polarised along a, the ε₂ of the transitions between bands is already over 1 at 0.3 eV, the lowest energy that is looked at, so no onset is given. A clear window, in which it stays under 1 just above the plasmon, is looked for only where the plasmon lies under 5 eV.", "At 633 nm, depending on the polarisation, it reflects 48% along a, 51% along b and 56% along c, a contrast of 7 points by the unrounded values.", "Between 0.5 and 5 eV, a small sphere of it in water absorbs with its most prominent peak at 2.20 eV, where its cross-section for each volume is 25 μm² per μm³ and ε is −1.5 + 7.6i for the polarisation that absorbs most. By 5 eV that cross-section has risen further, to 53. The sphere's plasmon needs ε₁ near −3.5 and a small ε₂.", "From 4.30 eV to 5.03 eV, ε₁ is negative for one polarisation and positive for another, and that is the widest of several such stretches. But to count as hyperbolic it has to be larger in size than ε₂ in both, and no such range is 0.05 eV wide. Within that stretch it comes nearest at 4.95 eV, where ε is 0.80 + 9.1i along a, −0.67 + 9.1i along b and −0.87 + 9.5i along c."]}, "run_times": {"this_property": ["r²SCAN single point with independent-particle optics (11 atoms, 288 k-points, 184 bands, k·p interpolation between the k-points): 3.5 min on 4 vCPUs (AMD EPYC)."]}}